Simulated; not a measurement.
{"formula": "AlI3", "space_group": "P2_1/c", "property": "relaxed structure and ground state", "method": {"name": "LDA", "program": "dft", "in_general": "The crystal is relaxed with density functional theory in a plane-wave PAW code, using LDA, the local density approximation, with spin. DFT starts from a learned potential's guess (PET-MAD or PET-OMat) where that lies near the starting structure, and from the starting structure too where the guess goes far. A few collinear magnetic orders are tried wherever a moment survives, and the relaxation keeps the starting symmetry unless such an order lowers it. All this is at 0 K, for perfectly ordered crystals, without zero-point energy, spin–orbit coupling, a Hubbard U or long-range dispersion forces.", "caveats": ["Spin–orbit coupling, which is left out, may narrow this gap. In our tests on 207 iodides, pooled over methods from PBE and r²SCAN to hybrids and G₀W₀, it took 0.2 eV off the gap in the median, and up to 0.5.", "Its PAW files were made for PBE, and in tests two programs' LDA formation energies typically differed by 0.01 eV per atom, and by 0.02 in oxides."]}, "values": {"volume_Å3_per_atom": 37.3, "density_g_per_cm3": 4.54, "formation_energy_eV_per_atom": -0.595, "band_gap_eV": 2.81, "least_direct_gap_eV": 2.82, "magnetic_order": "none"}, "structure": {"cell": {"a": 9.314, "b": 5.84, "c": 11.52, "beta": 107.77}, "sites": [["Al", "4e", 0.1975, 0.0013, 0.0489], ["I", "4e", 0.0007, 0.7363, 0.3781], ["I", "4e", 0.3334, 0.2394, 0.4492], ["I", "4e", 0.3348, 0.7574, 0.7155]], "relaxed_in": "LDA", "starting_structure": "a measured one from the Crystallography Open Database", "before_relaxation": {"space_group": "P2_1/c", "cell": {"a": 9.591, "b": 6.069, "c": 11.902, "beta": 108.05}, "sites": [["Al", "4e", 0.1947, 0.0019, 0.0485], ["I", "4e", 0.0008, 0.7312, 0.3833], ["I", "4e", 0.3274, 0.2495, 0.4538], ["I", "4e", 0.3295, 0.7448, 0.7094]]}}, "measured": ["Measured at an unlisted temperature: a = 9.591 Å, b = 6.069 Å, c = 11.902 Å and β = 108.05° (Zeitschrift für Kristallographie 219, 88, 2004; COD 8104000). The relaxed volume is 9.4% smaller. In the measured cell, the relaxed fractional coordinates put every atom within 0.11 Å of its measured place."], "notes_on_the_results": {"notes": ["Relaxed AlI₃: space group P2_1/c, 16 atoms in the primitive cell, 37.30 Å³ per atom, 4.54 g/cm³", "Neighbours: Al has 4 I (2 at 2.47 and 2 at 2.64 Å) [AlI₄ tetrahedron, angles 97 to 121°]. I1 has 2 Al at 2.64 Å (83° apart). I2 has 1 Al at 2.47 Å. I3 has 1 Al at 2.47 Å. The shortest Al–Al distance is 3.50 Å.", "The strongest bonds, judged by their lengths, form separate Al₂I₆ groups, and the shortest contact between those is I–I at 3.96 Å.", "Formation energy: −0.595 eV per atom, from fcc Al (space group Fm-3m) and solid I₂ (space group Cmce).", "Magnetism: no moments survive from a start with parallel spins.", "Band gap (LDA): 2.81 eV, indirect, from a point near k = (0.36, 0.36, 0.29) to Γ. The least direct gap is 2.82 eV, at Γ. Spin–orbit coupling, which is left out, may narrow this gap. In our tests on 207 iodides, pooled over methods from PBE and r²SCAN to hybrids and G₀W₀, it took 0.2 eV off the gap in the median, and up to 0.5. Here k is in the reciprocal axes of the conventional cell."]}, "run_times": {"this_calculation": ["LDA single point (16 atoms, 18 k-points, spin-polarised): 14 s on 4 vCPUs (AMD EPYC).", "LDA relaxation (16 atoms, 18 k-points, 7 steps): 25 s on 4 vCPUs (AMD EPYC).", "LDA relaxation (16 atoms, 72 k-points, 2 steps): 11 s on 16 vCPUs (Intel Xeon).", "LDA single point with band energies (16 atoms, 18 k-points, bands at 56 k-points): 8 s on 16 vCPUs (AMD EPYC).", "LDA single point with band energies, 2 runs (16 atoms, 18 k-points): 14 s (bands at 15 k-points) and 19 s (bands at 31 k-points) on 4 vCPUs (AMD EPYC).", "Together these used 9.9 vCPU-minutes."]}}